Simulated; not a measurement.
{"title": "H* + H* → H₂(g), at two bonded surface atoms (In–H and P–H) on InP(110)", "sort": "recombinative desorption", "process": "epitaxy on InP from the vapour, or its doping, pretreatment or contamination", "equation": "H* + H* → H₂(g)", "surface": "InP(110): unreconstructed, and the face of cleavage rather than the usual one of growth. It is clean but for the reacting site. The site is two bonded surface atoms (In and P), which each bear H. In the equation, * marks a group on the surface.", "series": [{"series": "recombinative desorption, as the face changes (reaction: H* + H* → H₂(g); crystal: InP; cover of the other sites: none)", "what_changes": "the face", "here": "(110), at two bonded surface atoms (In–H and P–H)"}, {"series": "recombinative desorption, as the crystal changes (reaction: H* + H* → H₂(g); face: (110); cover of the other sites: none; site: two bonded surface atoms)", "what_changes": "the crystal", "here": "InP, at two bonded surface atoms (In–H and P–H)"}, {"series": "recombinative desorption, as the reaction changes (crystal: InP; face: (110); cover of the other sites: none; site: two bonded surface atoms)", "what_changes": "the reaction", "here": "H* + H* → H₂(g), at two bonded surface atoms (In–H and P–H)"}, {"series": "recombinative desorption, as the site changes (reaction: H* + H* → H₂(g); crystal: InP; face: (110); cover of the other sites: none)", "what_changes": "the site", "here": "at two bonded surface atoms (In–H and P–H)"}], "method": {"slab": "The slab has 5 atomic layers, and was built at the bulk's r²SCAN+rVV10 lattice constants. Its lowest layer is held, as is the underside's ending of H. The top's reconstruction and cover were chosen, and weren't tested against others. For this record DFT relaxed all but the 24 held atoms of the slab's 74 (In₃₀P₃₀H₁₄), in a periodic cell of 12.49 by 11.77 Å at 90° (1.47 nm²) that is 25 Å high.", "dft": "Plane-wave PAW DFT in our DFT code, with a cutoff of 510 eV (around which the plane waves fade out), a 2×2 mesh of k-points shifted from Γ by 0.5 and 0.5 of a step, Gaussian smearing of 0.02 eV and a dipole correction. Each gas is one molecule in a box, at the same cutoff. Structures were converged on r²SCAN+rVV10's own forces, to 0.03 eV/Å unless a doubt says otherwise, by our optimiser, in which a learned potential only chooses the next point. Each energy is then a single point with a search for lower electronic states, magnetic ones included. The values in HSE06-D3(BJ), rev-vdW-DF2, RPBE and ωB97M-V are such single points on r²SCAN+rVV10's structures, and not those methods' own minima or saddles. RPBE has no dispersion term, so can put a state that dispersion binds, as it does a large adsorbed molecule, far too high.", "search": "Paths were searched with the potential PET-MAD (PET-MAD-S 1.6, learned from r²SCAN without spin), with D3(BJ) added. From 1 choice of reacting atoms it relaxed 95 poses with the bonds half made, tried to climb from 1 of them to saddles, and drove the bonds from 10 other starts, and found 11 paths, repeats included. One of the lowest paths was then tried in DFT. Each saddle has a negative curvature in DFT, and was followed down on both sides. A lower path, or another reaction altogether, may exist.", "zero_point_terms": "They are harmonic, from the vibrations of 8 atoms at and around the reacting bonds, with all the others held. Each is for r²SCAN+rVV10's own states, and needn't suit a method whose value is between others.", "warnings": "The optimiser's points go through the program's interface for dynamics, which can warn of a trajectory's energy whenever the search jumps to an unrelated structure. A real change of electronic state at a given structure shows against its single point, and is then listed as a doubt."}, "known_errors": ["This sort of step missed our check against measurements. Against 6 measured barriers to the desorption of H₂ from Si, Ge and diamond, and of HCl and HBr from Ge, with zero-point terms added and the lowest of our mechanisms for each, r²SCAN+rVV10 was off by 0.33 eV on average (15% of their mean size), and too high in 4. On the same structures the error was 0.34 eV (15%) in HSE06-D3(BJ), 0.43 eV (19%) in rev-vdW-DF2, 0.49 eV (21%) in RPBE. Of 8 differences over 0.3 eV between those cases, r²SCAN+rVV10 had the right sign in 8, and was off by 0.63 eV (39%) on average. Most of the references rest on desorption peaks with an assumed prefactor, and are uncertain by about 15%. The largest misses, on diamond, are each for one mechanism. ", "In 94 random steps of this kind, a second search with two to four times the tries found a path more than 0.1 eV lower, or one with no barrier, in 6, where barriers averaged 1.0 eV. Six slower ones hadn't ended, and neither search can find a mechanism that wasn't among its routes.", "On our structures, mostly of non-metals, VASP's single points repeated 133 of r²SCAN+rVV10's barriers to 0.008 eV on average (1% of their mean size), and 159 reaction energies to 0.012 eV (1%). A finer k-mesh moved such values by under 0.01 eV on average (under 1%), and by 0.17 eV at most.", "Energies are electronic ones, extrapolated to no smearing, with no zero-point, thermal or entropy terms and no spin–orbit coupling. They hold for this slab and coverage, and the slab's size wasn't varied for this case."], "doubts": ["Some of these results are doubtful; see the notes after them."], "reacting_bonds": {"site_and_mechanism": "the two groups join and leave", "bonds_to_form": ["H73–H74"], "bonds_to_break": ["In8–H73", "P4–H74"]}, "outcome": "One saddle was found on the path.", "values": [{"quantity": "barrier", "definition": "The energy of the saddle less that of the surface before the step. The path itself starts 0.43 eV above the latter, and no barrier between those two was calculated.", "eV": {"r²SCAN+rVV10": 1.65, "HSE06-D3(BJ)": 1.74, "rev-vdW-DF2": 1.58, "RPBE": 1.56, "ωB97M-V": 1.96}, "agreement": "The slab's 4 methods with dispersion span 0.38 eV, or 23% of r²SCAN+rVV10's value.", "zero_point_term_to_add_eV": {"r²SCAN+rVV10": -0.09}}, {"quantity": "reverse barrier", "definition": "The energy of the saddle less that of the path's end.", "eV": {"r²SCAN+rVV10": 1.46, "HSE06-D3(BJ)": 1.52, "rev-vdW-DF2": 1.48, "RPBE": 1.52, "ωB97M-V": 1.71}, "agreement": "The slab's 4 methods with dispersion span 0.25 eV, or 17% of r²SCAN+rVV10's value.", "zero_point_term_to_add_eV": {"r²SCAN+rVV10": -0.03}}, {"quantity": "reaction energy", "definition": "The energy of the products apart less that of the surface before the step. It's negative where the step releases energy. The surface after is the lowest of 2 relaxed forms.", "eV": {"r²SCAN+rVV10": 0.28, "HSE06-D3(BJ)": 0.35, "rev-vdW-DF2": 0.16, "RPBE": 0.0, "ωB97M-V": 0.38}, "agreement": "The slab's 4 methods with dispersion agree on the sign, and span 0.22 eV, or 79% of r²SCAN+rVV10's value.", "zero_point_term_to_add_eV": {"r²SCAN+rVV10": -0.11}}, {"quantity": "reaction energy before anything leaves", "definition": "The energy of the path's end less that of the surface before the step.", "eV": {"r²SCAN+rVV10": 0.18, "HSE06-D3(BJ)": 0.23, "rev-vdW-DF2": 0.09, "RPBE": 0.04, "ωB97M-V": 0.25}, "agreement": "The slab's 4 methods with dispersion agree on the sign, and span 0.16 eV, or 89% of r²SCAN+rVV10's value. RPBE, without dispersion, has the same sign as r²SCAN+rVV10.", "zero_point_term_to_add_eV": {"r²SCAN+rVV10": -0.05}}, {"quantity": "desorption energy of what leaves", "definition": "The energy of the products apart less that of the path's end. It includes the surface's relaxation afterwards, and no barrier to it was searched for.", "eV": {"r²SCAN+rVV10": 0.1, "HSE06-D3(BJ)": 0.12, "rev-vdW-DF2": 0.07, "RPBE": -0.05, "ωB97M-V": 0.12}, "agreement": "The slab's 4 methods with dispersion agree on the sign, and span 0.05 eV. RPBE, without dispersion, has the opposite sign to r²SCAN+rVV10.", "zero_point_term_to_add_eV": {"r²SCAN+rVV10": -0.05}}], "rate_constants": {"about": "log₁₀ of rates in s⁻¹ over one saddle at one site, by harmonic transition-state theory. Each takes its method's energies, and r²SCAN+rVV10's quantum vibrations of the atoms that the zero-point terms cover, with those under 50 cm⁻¹ raised to that. The spread is that of the methods with dispersion. It isn't the whole error, since tunnelling, other paths, anharmonic motion and the other atoms' entropy are left out. None is given where a barrier is too low for the theory, or from a molecule that the method binds by under 3kT. They haven't been checked against measurements, and aren't rates of growth or etching.", "tables": [{"of": "From the surface before the step over the saddle.", "rates": [{"celsius": 400, "log10_per_second": {"r²SCAN+rVV10": 1.3, "HSE06-D3(BJ)": 0.6, "rev-vdW-DF2": 1.9, "RPBE": 2.0, "ωB97M-V": -1.0}, "spread_in_decades": 2.9}, {"celsius": 550, "log10_per_second": {"r²SCAN+rVV10": 3.5, "HSE06-D3(BJ)": 2.9, "rev-vdW-DF2": 4.0, "RPBE": 4.0, "ωB97M-V": 1.6}, "spread_in_decades": 2.4}, {"celsius": 700, "log10_per_second": {"r²SCAN+rVV10": 5.0, "HSE06-D3(BJ)": 4.5, "rev-vdW-DF2": 5.4, "RPBE": 5.4, "ωB97M-V": 3.4}, "spread_in_decades": 2.0}]}]}, "states": {"about": "All of these are r²SCAN+rVV10's, unless a key names another method. An atom's number is its place in the cell, and a bonded neighbour is any atom within about 1.3 times the sum of the covalent radii, which at a saddle can be a mere contact. Energies count from the surface before the step, with any arriving gas far away. An imaginary wavenumber is from DFT's curvature along a direction that the optimiser's model gave, so its size is a lower limit. Stiff vibrations are the harmonic ones above 1300 cm⁻¹, of the atoms around the reacting bonds alone. A slab's gap and edges are those of the whole thin slab at its k-points, surface states and underside included, so they aren't the material's own. Those points omit Γ, so they can overstate even the slab's gap, and serve only to compare states. Where a molecule has no bound empty level, its LUMO is a state of its box. The dipole is the whole cell's, and is positive where its positive end is on top.", "in_order": [{"state": "the surface before the step", "is": "a minimum", "energy_eV": 0.0, "lengths_Å": {"H73–H74": 4.0, "In8–H73": 1.73, "P4–H74": 1.42}, "stiff_vibrations_per_cm": [1781, 2390], "bonded_neighbours_Å": {"P4": "H74 1.42, In7 2.54, In16 2.57, In8 2.66", "In8": "H73 1.73, P5 2.54, P20 2.57, P4 2.66", "H73": "In8 1.73", "H74": "P4 1.42"}, "bader_charges_e": {"P4": -0.16, "In8": 0.99, "H73": -0.33, "H74": -0.49}, "gap_eV": {"r²SCAN+rVV10": 2.03, "HSE06-D3(BJ)": 2.45}, "band_edges_from_the_vacuum_eV": {"r²SCAN+rVV10": {"highest_filled": -5.6, "lowest_empty": -3.57}, "HSE06-D3(BJ)": {"highest_filled": -5.81, "lowest_empty": -3.36}}, "dipole_e_Å": 0.0}, {"state": "the path's start", "is": "a minimum", "energy_eV": 0.43, "lengths_Å": {"H73–H74": 3.82, "In8–H73": 1.72, "P4–H74": 1.42}}, {"state": "the saddle", "is": "a saddle", "energy_eV": 1.65, "lengths_Å": {"H73–H74": 1.14, "In8–H73": 1.88, "P4–H74": 1.71}, "angles_deg": {"In8–H73–H74": 79, "P4–H74–H73": 169}, "imaginary_wavenumber_per_cm": 1256, "stiff_vibrations_per_cm": [1470], "bonded_neighbours_Å": {"P4": "H74 1.71, In7 2.50, In16 2.56, In8 2.92", "In8": "H73 1.88, H74 2.00, P5 2.48, P20 2.49, P4 2.92", "H73": "In8 1.88", "H74": "P4 1.71, In8 2.00"}, "bader_charges_e": {"P4": -0.78, "In8": 0.96, "H73": -0.31, "H74": 0.06}, "gap_eV": {"r²SCAN+rVV10": 2.02, "HSE06-D3(BJ)": 2.43}, "dipole_e_Å": -0.06}, {"state": "the path's end", "is": "a minimum", "energy_eV": 0.18, "lengths_Å": {"H73–H74": 0.75, "In8–H73": 2.86, "P4–H74": 3.77}, "stiff_vibrations_per_cm": [4317], "bonded_neighbours_Å": {"P4": "In7 2.51, In8 2.51, In16 2.56", "In8": "P5 2.51, P4 2.51, P20 2.52", "H73": "H74 0.75", "H74": "H73 0.75"}, "bader_charges_e": {"P4": -0.83, "In8": 0.9, "H73": 0.01, "H74": -0.02}, "gap_eV": {"r²SCAN+rVV10": 1.98, "HSE06-D3(BJ)": 2.39}, "dipole_e_Å": 0.03}, {"state": "the surface after the step", "is": "a minimum", "bonded_neighbours_Å": {"P4": "In7 2.51, In8 2.51, In16 2.57", "In8": "P5 2.51, P4 2.51, P20 2.52"}, "bader_charges_e": {"P4": -0.82, "In8": 0.87}, "gap_eV": {"r²SCAN+rVV10": 1.96, "HSE06-D3(BJ)": 2.37}, "band_edges_from_the_vacuum_eV": {"r²SCAN+rVV10": {"highest_filled": -5.62, "lowest_empty": -3.66}, "HSE06-D3(BJ)": {"highest_filled": -5.82, "lowest_empty": -3.45}}, "dipole_e_Å": -0.02}, {"state": "the leaving gas", "is": "a molecule of H₂", "lengths_Å": {"H73–H74": 0.74}, "stiff_vibrations_per_cm": [4429], "bonded_neighbours_Å": {"H73": "H74 0.74", "H74": "H73 0.74"}, "bader_charges_e": {"H73": 0.0, "H74": 0.0}, "homo_lumo_gap_eV": {"r²SCAN+rVV10": 10.91, "HSE06-D3(BJ)": 11.49}}]}, "structures": {"about": "Positions in Å of the reacting groups and the atoms that hold them, with the vacuum along +z. The slab is periodic in its plane, so two bonded atoms may be printed a cell apart. The minima and saddles are r²SCAN+rVV10's.", "the path's start": "P4 2.13 4.59 15.45; P5 6.24 4.12 16.01; In7 -0.24 5.48 15.32; In8 4.46 5.91 15.93; In16 2.08 2.78 13.62; P20 4.22 7.25 13.72; H73 4.17 6.90 17.31; H74 2.26 5.46 14.33", "the saddle": "P4 2.02 4.10 16.00; P5 6.27 4.09 15.99; In7 -0.04 5.35 15.34; In8 4.43 5.66 15.46; In16 2.13 2.91 13.74; P20 4.15 7.29 13.60; H73 3.53 6.30 16.99; H74 2.82 5.48 16.64", "the path's end": "P4 2.09 4.15 15.97; P5 6.25 4.14 15.97; In7 0.00 5.39 15.32; In8 4.17 5.40 15.34; In16 2.08 2.87 13.75; P20 4.16 7.28 13.66; H73 4.48 7.42 17.34; H74 3.94 6.99 17.62"}, "notes_on_the_results": {"doubts": ["The path's start lies 0.43 eV above the surface before the step. No path up to it was converged, so a higher saddle may lie there."]}, "run_times": ["relaxations with the learned potential PET-MAD and D3(BJ) (74 atoms): 22 s on 8 vCPUs (Intel Xeon).", "search for the step's paths with the learned potential PET-MAD and D3(BJ) (74 atoms): 551 s on 16 vCPUs (AMD EPYC).", "r²SCAN+rVV10 relaxation in our DFT code, with the learned potential PET-MAD choosing the steps, 3 runs (72 to 74 atoms): 34 to 54 s each on 16 vCPUs (AMD EPYC).", "r²SCAN+rVV10 single point in our DFT code, with a search for lower electronic states, 7 runs (72 to 74 atoms): 83 to 243 s each on 16 vCPUs (AMD EPYC, AMD EPYC 9755, Intel Xeon, Intel Xeon 6975P-C).", "r²SCAN+rVV10 search for saddles and their ends in our DFT code, with the learned potential PET-MAD choosing the steps (74 atoms): 478 s on 16 vCPUs (AMD EPYC).", "r²SCAN+rVV10 relaxation of a molecule in our DFT code, with the learned potential PET-MAD choosing the steps (2 atoms): 19 s on 8 vCPUs (AMD EPYC).", "r²SCAN+rVV10 single point of a molecule in our DFT code, with a search for lower electronic states (2 atoms): 27 s on 8 vCPUs (AMD EPYC).", "rev-vdW-DF2 single point of a molecule in our DFT code, with a search for lower electronic states (2 atoms): 19 s on 8 vCPUs (Intel Xeon).", "RPBE single point of a molecule in our DFT code, with a search for lower electronic states (2 atoms): 9 s on 8 vCPUs (Intel Xeon).", "HSE06-D3(BJ) single point of a molecule in our DFT code, with a search for lower electronic states (2 atoms): 11 s on 8 vCPUs (AMD EPYC 9755).", "ωB97M-V single point of a molecule in our DFT code, with a search for lower electronic states (2 atoms): 46 s on 8 vCPUs (AMD EPYC 9755).", "rev-vdW-DF2 single point in our DFT code, with a search for lower electronic states (74 atoms): 117 s on 16 vCPUs (Intel Xeon).", "RPBE single point in our DFT code, with a search for lower electronic states (74 atoms): 40 s on 16 vCPUs (AMD EPYC).", "HSE06-D3(BJ) single point in our DFT code, with a search for lower electronic states (74 atoms): 19 s on one H100.", "ωB97M-V single point in our DFT code, with a search for lower electronic states (74 atoms): 54 s on one H100.", "rev-vdW-DF2 single points on 3 structures in our DFT code, with a search for lower electronic states (74 atoms): 320 s on 16 vCPUs (Intel Xeon).", "RPBE single points on 3 structures in our DFT code, with a search for lower electronic states (74 atoms): 174 s on 16 vCPUs (AMD EPYC).", "HSE06-D3(BJ) single points on 3 structures in our DFT code, with a search for lower electronic states (74 atoms): 59 s on one H100.", "ωB97M-V single points on 3 structures in our DFT code, with a search for lower electronic states (74 atoms): 159 s on one H100.", "r²SCAN+rVV10 force constants by finite differences in our DFT code, 4 runs (72 to 74 atoms): 717 to 1,000 s each on 16 vCPUs (AMD EPYC 9755, Intel Xeon, Intel Xeon 6975P-C).", "r²SCAN+rVV10 force constants by finite differences in our DFT code (2 atoms): 30 s on 8 vCPUs (AMD EPYC 9755)."]}